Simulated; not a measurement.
{"formula": "CoRh2S4", "space_group": "Fd-3m", "property": "lattice thermal conductivity", "of": {"temperature_K": 300}, "method": {"name": "the phonons' Boltzmann equation with three-phonon, four-phonon and isotope scattering but none by spins, and wave-like tunnelling between branches, on forces from r²SCAN", "program": "The DFT code, phono3py 4.13 and FourPhonon 1.3, with our own scripts for the force constants", "known_error": "In our test of r²SCAN near 300 K on 44 crystals that are bonded in three dimensions, it lay typically 13% above single crystals' measured values and 50% above polycrystals', and one in ten was off by a factor of 2. None of those was a metal or a magnet, or held hydrogen."}, "notes": ["The crystal is taken as perfectly ordered, and any mixing of its elements on one kind of site, as in a solid solution, would usually lower the conductivity, and greatly if their masses differ widely.", "The conductivity is a mean over directions, for the perfect lattice as it is at 0 K, whether or not that survives to this temperature.", "The force constants were fitted to the forces in 44 randomly displaced supercells, with Born charges found by perturbation theory with PBEsol+U, on the crystal as relaxed in that, with a U of 3.32 eV on Co.", "The forces are those of the antiferromagnetic state that was calculated, at 0 K. Heat that the spins carry is left out, and so is their scattering of phonons. That scattering would lower the lattice's part, above all where the spins are disordered. In our test at 300 K, MnF₂, MnO and MnTe, and NiO and Fe₂O₃ with a U, came out at 0.7 to 1.4 times their measured conductivities, but Cr₂O₃ at 3.4 times.", "The strongest bonds set the cubic forces' share, which says little of a loosely held atom.", "The carriers' medians are weighted by the heat that each mode carries, and that of the free path needn't be the product of the other two. These medians follow whichever modes still carry the heat, so more scattering can raise them.", "Branches are counted from the lowest at each wavevector.", "The phonons' mesh has 729 wavevectors, and a listed mode's share of the heat is that of all its equivalent wavevectors together. The modes nearest Γ also stand for the longer waves that the mesh misses, so their shares, and those of the lowest frequencies, depend on the mesh.", "Tunnelling between branches is in the conductivity, and is left out of the shares of the heat and of the medians.", "The grains' walls are taken to scatter every phonon.", "The heat capacity and the diffusivity too are the vibrations' alone.", "Wavevectors q are in the reciprocal axes of the conventional cell.", "The remaining notes are on the crystal's structure and ground state.", "r²SCAN's large moments can open a gap in a chalcogenide or pnictide of Fe, Co or Ni that is really a metal, as FeSe is, though a real gap may also be over twice as wide.", "r²SCAN can choose the wrong magnetic order, or give one to a crystal that really has none."], "values": {"conductivity_W_per_m_K": 30, "isotopically_pure_conductivity_W_per_m_K": 30, "conductivity_in_100_nm_grains_W_per_m_K": 11, "frequency_below_which_heat_is_carried_in_100_nm_grains_cm-1": {"50%": 86, "90%": 152}, "percent_of_heat_by_the_lowest_three_branches_in_100_nm_grains": 75, "lattice_thermal_diffusivity_mm2_per_s": 14, "isochoric_heat_capacity_MJ_per_m3_K": 2.15, "heat_carriers": {"median_free_path_nm": 170, "median_speed_km_per_s": 3.1, "median_lifetime_ps": 52, "percent_of_heat_capacity_that_carries_half_the_heat": 1.3}, "frequency_below_which_heat_is_carried_cm-1": {"50%": 68, "90%": 114}, "percent_of_heat_by_frequency_cm-1": {"0 to 40": 33, "40 to 60": 11, "60 to 80": 20, "80 to 100": 17, "100 to 120": 11, "120 to 140": 3, "over 140": 5}, "percent_of_heat_by_branch": {"1": 33, "2": 34, "3": 22, "4": 3, "5": 2, "6": 1, "7 to 42": 5}, "modes_that_carry_the_most_heat": [{"branch": 2, "at": "q = (1/9, 1/9, 1/9)", "equivalent_wavevectors": 8, "frequency_cm-1": 20, "speed_km_per_s": 3.0, "lifetime_ps": 570, "percent_of_heat": 6.3}, {"branch": 1, "at": "q = (1/9, 1/9, 1/9)", "equivalent_wavevectors": 8, "frequency_cm-1": 20, "speed_km_per_s": 3.0, "lifetime_ps": 570, "percent_of_heat": 6.3}, {"branch": 3, "at": "q = (1/9, 1/9, 1/9)", "equivalent_wavevectors": 8, "frequency_cm-1": 36, "speed_km_per_s": 5.5, "lifetime_ps": 110, "percent_of_heat": 3.9}, {"branch": 3, "at": "q = (1/3, 1/9, 1/9)", "equivalent_wavevectors": 24, "frequency_cm-1": 68, "speed_km_per_s": 5.2, "lifetime_ps": 52, "percent_of_heat": 3.5}, {"branch": 1, "at": "q = (2/9, 2/9, 0)", "equivalent_wavevectors": 12, "frequency_cm-1": 33, "speed_km_per_s": 3.1, "lifetime_ps": 250, "percent_of_heat": 3.5}, {"branch": 2, "at": "q = (1/3, 1/9, 1/9)", "equivalent_wavevectors": 24, "frequency_cm-1": 39, "speed_km_per_s": 3.2, "lifetime_ps": 110, "percent_of_heat": 2.8}, {"branch": 1, "at": "q = (1/3, 1/9, 1/9)", "equivalent_wavevectors": 24, "frequency_cm-1": 39, "speed_km_per_s": 3.0, "lifetime_ps": 110, "percent_of_heat": 2.6}, {"branch": 2, "at": "q = (5/9, 1/3, 1/9)", "equivalent_wavevectors": 48, "frequency_cm-1": 70, "speed_km_per_s": 3.2, "lifetime_ps": 55, "percent_of_heat": 2.4}], "heat_capacity_weighted_anharmonic_linewidth_percent_of_frequency": 0.56, "cubic_forces_at_classical_thermal_displacements_percent_of_harmonic": 16, "four_phonon_percent_of_heat_carrying_phonons_scattering": 4, "tunnelling_percent_of_conductivity": 1}, "structure": {"origin_choice": 2, "cell": {"a": 9.822}, "sites": [["Co", "8a", 0.125, 0.125, 0.125], ["Rh", "16d", 0.5, 0.5, 0.5], ["S", "32e", 0.2589, 0.2589, 0.2589]], "relaxed_in": "r²SCAN", "starting_structure": "a calculated one from the Materials Project"}, "ground_state": {"method": "r²SCAN", "program": "dft", "energy_above_hull_meV_per_atom": 0, "magnetic_order": "antiferromagnetic"}, "notes_on_the_results": {"notes": ["The conductivity would be 4% higher without four-phonon scattering, and unchanged in the relaxation-time approximation.", "Our own correction for the longest sound waves, which phono3py's mesh samples poorly, gives 12% of the conductivity.", "By the fitted force constants, the lowest optical mode at Γ is 135 cm⁻¹, with 79% of its kinetic energy on Rh and 21% on S; and the lowest mode of the waves that double the cell, at L, is 77 cm⁻¹, moving the atoms mostly across the wavevector, with 58% of its kinetic energy on Rh and 33% on S.", "A separate calculation of its harmonic spectrum, by frozen waves, found no imaginary mode at its own wavevectors."]}, "run_times": {"this_property": ["Drawing of randomly displaced supercells: 2 s on 4 vCPUs (Intel Xeon).", "r²SCAN single point, 48 runs (spin-polarised): from 16 s (42 atoms, 9 k-points) to 99 s (70 atoms, 16 k-points) on 16 vCPUs (AMD EPYC), summing to 36 min.", "PBEsol+U single point, 5 runs (14 atoms, spin-polarised): from 11 s (3×3×3 k-mesh, light settings) to 30 s (6×6×6 k-mesh) on 4 vCPUs (AMD EPYC), summing to 83 s.", "PBEsol+U search for the lowest filling of the orbitals, 2 runs (14 atoms, 16 k-points, spin-polarised, light settings): 8 to 14 s each on 4 vCPUs (AMD EPYC).", "PBEsol+U relaxation (14 atoms, 5×5×5 k-mesh, spin-polarised, 5 steps): 39 s on 4 vCPUs (AMD EPYC).", "PBEsol+U single point with band energies, 2 runs (14 atoms, 6×6×6 k-mesh, spin-polarised): 35 s (bands at 13 k-points) and 52 s (bands at 30 k-points) on 4 vCPUs (AMD EPYC).", "PBEsol+U DFPT permittivity and Born charges with their ground state (14 atoms, 6×6×6 k-mesh, 10×10×10 k-mesh for the field's response in a reduced basis, spin-polarised): 4.0 min on 16 vCPUs (AMD EPYC).", "phono3py and FourPhonon, phonon Boltzmann transport with three-phonon scattering and randomly sampled four-phonon processes, after a fit of force constants to given forces (14 atoms, 729 three-phonon q-points): 95 s on 16 vCPUs (AMD EPYC).", "Together these used 11 vCPU-hours."]}}